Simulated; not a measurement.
{"formula": "C12H12Cu2O4S4", "space_group": "P2_1/c", "property": "spin–orbit splittings at the band edges", "method": {"name": "r²SCAN with spin–orbit coupling", "program": "dft", "known_error": "In our tests on 11 semiconductors with no atom heavier than tellurium, r²SCAN's split-off energies were typically 5% under the measured ones (in Carrier and Wei, arXiv:cond-mat/0403409), while its gaps are usually too narrow, and its spin splittings have had only one test against measurement (Sakano et al., arXiv:1205.3005)."}, "notes": ["The bands, and so the gap, were made self-consistent with spin–orbit coupling, with no atom moved.", "The crystal has an inversion, which with time reversal keeps every level twofold, so no band's spins are split.", "Coordinates of k are in the reciprocal axes of the conventional cell.", "The remaining notes are on the crystal's structure and ground state.", "r²SCAN binds monovalent Cu in oxides too weakly against divalent Cu and the metal, by about 0.1 eV for each Cu atom in our test against measurement. So it makes Cu₂O unstable against CuO and Cu, though the real one is stable.", "r²SCAN+rVV10 puts Cu's and Ag's filled d levels too high, so such a compound's gap is typically 0.6 to 1.1 eV too narrow, and can close."], "values": {"r²SCAN_gap_without_the_coupling_eV": 1.71, "r²SCAN_gap_with_the_coupling_eV": 1.7, "valence_top_at": "near k = (0.17, 0, −0.5)", "conduction_bottom_at": "zone-boundary point k = (0.5, 0, 0)", "valence_spin_splitting_meV": 0, "valence_spin_splitting_coefficient_α_eV_Å": 0, "conduction_spin_splitting_meV": 0, "conduction_spin_splitting_coefficient_α_eV_Å": 0}, "structure": {"cell": {"a": 6.718, "b": 12.681, "c": 9.897, "beta": 112.32}, "sites": [["Cu", "4e", 0.0333, 0.2007, 0.0874], ["H", "4e", 0.0138, 0.0339, 0.6215], ["H", "4e", 0.0744, 0.6053, 0.1352], ["H", "4e", 0.1944, 0.064, 0.4149], ["H", "4e", 0.2547, 0.7213, 0.7613], ["H", "4e", 0.3555, 0.6153, 0.8859], ["H", "4e", 0.4621, 0.213, 0.6265], ["C", "4e", 0.0278, 0.0436, 0.3501], ["C", "4e", 0.2132, 0.1707, 0.8481], ["C", "4e", 0.2795, 0.5199, 0.4284], ["C", "4e", 0.3602, 0.0817, 0.9282], ["C", "4e", 0.3748, 0.6987, 0.8667], ["C", "4e", 0.4197, 0.602, 0.5003], ["O", "4e", 0.127, 0.2263, 0.9153], ["O", "4e", 0.1926, 0.1824, 0.7169], ["S", "4e", -0.0041, 0.541, 0.3394], ["S", "4e", 0.3256, 0.7322, 0.5116]], "relaxed_in": "r²SCAN+rVV10", "starting_structure": "a measured one from the Crystallography Open Database"}, "ground_state": {"method": "r²SCAN+rVV10", "program": "dft", "energy_above_hull_meV_per_atom": 230, "magnetic_order": "none"}, "notes_on_the_results": {"notes": ["Without the coupling, neither edge is a threefold level that lies clear of the other bands, so no split-off energy is given."]}, "run_times": {"this_property": ["r²SCAN single point, 2 runs (68 atoms): 10 s (12 k-points) and 18 s (48 k-points) on 16 vCPUs (AMD EPYC).", "r²SCAN single point with band energies, 2 runs (68 atoms, 12 k-points): 23 s (bands at 35 k-points) and 34 s (bands at 69 k-points) on 16 vCPUs (AMD EPYC).", "r²SCAN+SOC single point with band energies (68 atoms, 12 k-points, with a search for the band edges over many further k-points): 35 s on 16 vCPUs (AMD EPYC).", "Together these used 32 vCPU-minutes."]}}